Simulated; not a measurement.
{"formula": "Y2ScMg8", "space_group": "C2/m", "property": "orbital make-up of the electronic states", "method": {"name": "r²SCAN, with Löwdin's projections of the states", "program": "our DFT code", "known_error": "In our tests on 61 crystals, our DFT code and VASP agreed within 0.05 eV on a centre and 1 point on a share nine times in ten, but another choice of orbitals often changes a share by 10 to 60% of itself, and typically moves a centre by 0.1 eV, or by 0.3 for an early metal's d and 0.7 for a metal's p."}, "notes": ["Our DFT code projects the states on free atoms' orbitals, made orthogonal by Löwdin's method, and our own script averages over energy, so counts and shares are approximate.", "A shell's centre is the mean energy of the middle 80% of its filled states, over all its element's atoms, and its marks are the means around their 10% and 90% points. Its count includes its share of the bonds, so a formally empty shell has one too.", "Energies are from the Fermi level, and states are counted down to −17 eV. A shell may have gaps between its marks, so its centre is a mean and needn't be a level. Weight in a distant band can pull a mark far out, and the centre too.", "Densities of states are of both spins, and are converged to about 5%, except beside narrow peaks and in dips. Those at the Fermi level are averaged over about 0.1 eV, so beside a steep edge they take in its tail.", "The rest of the states lies in shells that aren't named, such as most elements' outer s, or in no orbital, as between the atoms. Most metals' empty p shells aren't projected on, so their neighbours' counts and shares take in part of that weight.", "The d shells of Y and Sc are wide enough to take in part of the neighbours' states, so their weight in the filled states and at the Fermi level can be too high."], "structure": {"cell": {"a": 15.816, "b": 4.986, "c": 7.168, "beta": 107.61}, "sites": [["Y", "4i", 0.2776, 0, 0.3532], ["Sc", "2a", 0, 0, 0], ["Mg", "4i", 0.087, 0, 0.4509], ["Mg", "4i", 0.1701, 0, 0.888], ["Mg", "4i", 0.3599, 0, 0.8558], ["Mg", "4i", 0.476, 0, 0.2779]], "relaxed_in": "r²SCAN", "starting_structure": "a calculated one from the Alexandria database"}, "values": {"filled_shells": {"Y 4d": {"electrons_per_atom": 2.8, "centre_eV": -1.27, "lower_mark_eV": -3.1, "upper_mark_eV": -0.2}, "Sc 3d": {"electrons_per_atom": 2.2, "centre_eV": -1.04, "lower_mark_eV": -2.8, "upper_mark_eV": -0.2}}, "states_at_the_fermi_level_per_eV_per_atom": 0.55, "mean_states_per_eV_per_atom_in_ranges_from_the_fermi_level": {"−1.5 to 0 eV": 0.6, "−0.3 to 0 eV": 0.51, "0 to 0.3 eV": 0.62, "0 to 1.5 eV": 0.79}, "shares_at_the_fermi_level_percent": {"Y 4d": 42, "Sc 3d": 21, "the rest": 37}, "states_at_the_fermi_level_per_eV_per_atom_of_its_element": {"Y 4d": 1.26, "Sc 3d": 1.29}}, "ground_state": {"method": "r²SCAN", "program": "our DFT code", "energy_above_hull_meV_per_atom": 52, "magnetic_order": "none"}, "notes_on_the_results": {"notes": ["Within 1.5 eV of the Fermi level the density of states, per eV and atom and averaged over about 0.1 eV, is highest (1.02) at +1.30 eV. Within 1.5 eV of the Fermi level it is lowest (0.46) at the lower end of that range."]}, "run_times": {"this_property": ["Our DFT code, r²SCAN single point with density of states (11 atoms, 320 k-points, 1,960-point k-mesh for the density of states): 46 s on 16 vCPUs (AMD EPYC)."]}}